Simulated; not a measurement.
{"material": "amorphous InGaZnO₄", "defect": "Mg in place of Zn", "method": "These results are calculated by density functional theory, in the hybrid HSE06 unless a key names another functional. The film is modelled by 6 periodic cells, with no surface, which were chosen from 8 for a low energy and a wide gap. First the learned potential PET-MAD-S 1.6 quenched them from the melt at about 60 K/ps, with springs to keep hot anions from pairing. r²SCAN then aged each by keeping whichever of over 100 local disturbances lowered it, and r²SCAN+rVV10 relaxed it to zero stress. Plain r²SCAN then relaxed its atoms once more. Each site is a random Zn atom of a cell. The film only relaxes about the defect, and isn't melted or annealed with it, so an impurity that was there during growth may be bonded otherwise. Our plane-wave PAW DFT code relaxed each charge at fixed volume and spin, first in r²SCAN (500 eV) from distorted starts and from the neighbouring charges' structures, and then in HSE06 (450 eV) from the best of those, at the k-point (¼, ¼, ¼), with Γ too for the band edges. Spin–orbit coupling and zero-point motion are left out. Charged cells have Kumagai and Oba's correction, and vertical levels that of Gake et al., both in our own code, with the film's dielectric constants from perturbation theory in r²SCAN, at Γ in one to three of its cells.", "known_error": "In our tests, mostly on vacancies, H and main-group guests in oxides and nitrides, a site's thermodynamic level in HSE06 moved by 0.05 eV in VASP at the same structures (root mean square), by 0.2 in a cell four times as large, and by 0.2 with 60% more starts, which moved a mean of six sites by 0.1. Most hardly moved, and a few by 1 eV or more. Those starts moved HSE06's vertical levels by 0.4 eV, and formation energies in both HSE06 and r²SCAN by 0.2, apart from two sites in Si₃N₄. Where we compared them, HSE06's gaps of such cells lay from about 1.5 eV under measured ones (SiO₂ and AlN) to about 1 over (Nb₂O₅), so whether a level near an edge is in a real film's gap isn't settled.", "check_against_measurements": "In HSE06, eleven vertical levels in amorphous oxides were 0.9 eV from measured absorption, photoemission and detrapping energies (root mean square), which misses our bar of 0.6, though an absorption also has the attraction that these leave out. The error in a change was 1.2 eV, against 2.1 for predicting none. HSE06's thermodynamic levels in two silicate glasses failed against redox potentials in melts: under 80% of pairs were in order, and changes were worse than predicting none. A melt compensates each charge and these cells don't, and the errors follow the defect's charge, by about 1 eV for each unit.", "definitions": "A level is the Fermi level at which two relaxed charges are equal in energy, whatever barrier lies between them. A vertical level keeps the atoms of its first charge, and has no attraction between electron and hole. Each method's edges are its own highest filled and lowest empty levels of the same cell with nothing added. They can be tail states, and they and the film's own traps can lie on the miscoordinated atoms that a fast quench leaves. U is the level at which a charge gains an electron less that at which it loses one. It is given only at sites where every carrier is on or beside the defect, and the spin on the Mg changes in both steps with no bond between anions made or broken, so its mean needn't be the difference of the mean levels. A carrier counts as spread if under about half of it lies in a sphere of 15 atoms' volume. So small a cell can't hold a shallow, hydrogen-like state. A state with no unpaired electron is spin-restricted. Each method has its own state of each charge, which is the lowest that it found, except that one with a spread carrier has to be 0.7 eV lower to count, and one with a carrier trapped elsewhere 0.5 eV. Charges that weren't tried can be lower, as the film itself can trap further carriers. A bond is any contact within 0.45 Å of the covalent radii's sum that no third atom bridges at over 80°. Formation energies have the Fermi level at the method's own valence edge, and exchange atoms with hcp Mg and hcp Zn. They leave out what the glass itself gained, where undoing the defect shows a gain. If the Mg held all the change, its formal valence would be the charge plus 2. An atom's spin or share is that in its Voronoi cell.", "charges_tried": ["+1", "0", "−1"], "site": "6 of 6", "place_angstrom": [4.45, 10.25, 10.31], "bonds_of_the_Zn_that_was_there_in_r2scan": "O at 1.93, O at 2.00, O at 2.09, O at 2.11, O at 2.30 Å", "the_host_cells_atoms_by_number_of_bonds_in_r2scan": {"Ga": {"4": 10, "5": 4, "6": 1}, "In": {"5": 8, "6": 7}, "O": {"3": 29, "4": 31}, "Zn": {"3": 1, "4": 10, "5": 4}}, "structure_before_relaxing_made_from_the_r2scan_host": {"lattice_angstrom": [[10.852, 0.009, 0.116], [0.005, 11.096, 0.023], [0.115, 0.02, 10.898]], "positions_angstrom": {"Ga1": [1.98, 8.16, 0.97], "Ga2": [5.51, 4.21, 3.62], "Ga3": [10.78, 1.68, 2.45], "Ga4": [3.16, 4.22, 8.77], "Ga5": [2.85, 0.72, 4.8], "Ga6": [7.01, 8.14, 6.9], "Ga7": [9.15, 3.21, 10.74], "Ga8": [-0.01, 5.17, 2.72], "Ga9": [3.76, 7.09, 9.47], "Ga10": [5.55, 5.18, 7.57], "Ga11": [4.86, 7.73, 2.02], "Ga12": [4.9, 6.99, 5.09], "Ga13": [1.64, 10.48, 9.37], "Ga14": [3.97, 1.52, 7.95], "Ga15": [0.06, 2.41, 5.04], "In16": [0.74, 5.44, 10.12], "In17": [9.33, 0.13, 10.84], "In18": [3.83, 9.48, 6.91], "In19": [6.89, 8.58, 10.39], "In20": [1.81, 6.89, 6.87], "In21": [9.7, 8.4, 8.48], "In22": [9.42, 7.43, 0.89], "In23": [0.25, 2.29, 8.01], "In24": [10.63, 9.72, 3.07], "In25": [7.03, 9.74, 2.78], "In26": [8.84, 0.07, 5.67], "In27": [7.78, 1.88, 2.81], "In28": [2.65, 11.22, 1.82], "In29": [6.36, 1.34, 10.68], "In30": [6.59, 5.05, 0.94], "O31": [7.24, 0.03, 4.24], "O32": [2.4, 2.44, 8.46], "O33": [6.36, 2.83, 1.26], "O34": [9.89, 6.07, 4.13], "O35": [5.69, 9.21, 1.35], "O36": [6.45, 10.56, 9.72], "O37": [4.61, 5.48, 9.2], "O38": [4.25, 0.77, 0.54], "O39": [7.52, 0.29, 1.38], "O40": [4.84, 8.38, 10.06], "O41": [3.23, 7.75, 5.34], "O42": [2.32, 6.85, 10.66], "O43": [8.4, 1.73, 9.76], "O44": [2.53, 4.11, 10.57], "O45": [-0.14, 0.96, 6.41], "O46": [4.26, 1.05, 6.19], "O47": [8.71, 8.5, 2.8], "O48": [10.74, 3.49, 9.83], "O49": [7.59, 7.55, 8.59], "O50": [2.96, 8.03, 8.11], "O51": [9.97, 6.67, 9.68], "O52": [7.92, 4.44, 10.33], "O53": [2.38, 10.36, 5.8], "O54": [7.41, 1.24, 6.77], "O55": [4.79, 6.08, 1.21], "O56": [9.07, 9.21, 10.45], "O57": [1.63, 5.49, 5.31], "O58": [1.62, 2.02, 1.53], "O59": [10.26, 9.62, 5.09], "O60": [10.41, 0.04, 1.59], "O61": [4.02, 0.57, 3.37], "O62": [1.85, 5.41, 2.53], "O63": [0.33, 8.14, 1.71], "O64": [2.05, 2.44, 4.96], "O65": [2.31, 9.88, 11.06], "O66": [9.35, 2.55, 1.52], "O67": [4.03, 3.65, 2.54], "O68": [5.84, 9.59, 6.77], "O69": [3.09, 8.12, 2.42], "O70": [3.36, 10.88, 8.65], "O71": [6.24, 2.58, 4.07], "O72": [5.53, 6.85, 6.8], "O73": [7.85, 7.39, 5.49], "O74": [10.42, 3.55, 6.54], "O75": [10.58, 7.14, 6.85], "O76": [5.79, 7.75, 3.66], "O77": [4.19, 3.95, 7.16], "O78": [1.3, 11.23, 3.43], "O79": [8.48, 9.68, 7.24], "O80": [10.24, 5.44, 1.14], "O81": [9.61, 1.44, 4.08], "O82": [7.25, 4.56, 7.67], "O83": [7.41, 6.98, 0.69], "O84": [0.5, 0.83, 9.68], "O85": [4.46, 5.23, 4.71], "O86": [0.61, 9.52, 8.22], "O87": [7.01, 5.08, 3.0], "O88": [1.76, 5.32, 8.25], "O89": [5.48, 2.07, 8.86], "O90": [0.21, 3.41, 3.37], "Zn91": [6.93, 10.81, 7.91], "Zn92": [3.23, 5.01, 1.14], "Zn93": [7.74, 6.73, 3.68], "Zn94": [10.51, 5.32, 5.87], "Zn95": [1.59, 2.38, 10.54], "Zn96": [7.19, 2.69, 8.01], "Zn97": [9.67, 7.8, 5.23], "Zn98": [2.2, 3.36, 3.05], "Zn99": [2.99, 4.13, 5.66], "Zn100": [5.96, 1.13, 5.34], "Zn101": [0.63, 10.22, 6.4], "Zn102": [4.82, 1.91, 2.2], "Zn103": [8.26, 5.74, 8.96], "Zn104": [2.43, 6.71, 3.83], "Mg105": [4.45, 10.25, 10.31]}}, "gap_in_hse06_ev": 2.77, "gap_in_r2scan_ev": 1.54, "levels": [{"charges": "+1/0", "above_valence_edge_in_hse06_ev": 0.34, "below_conduction_edge_in_hse06_ev": 2.43, "above_valence_edge_in_r2scan_ev": -0.11, "notes_on_hse06": ["Here the spin changes on the atoms beside the Mg, and hardly on the Mg itself."]}, {"charges": "0/−1", "above_valence_edge_in_hse06_ev": null, "below_conduction_edge_in_hse06_ev": null, "notes_on_hse06": ["Here there is no value, as a carrier is spread over the cell at charge −1."]}], "vertical_levels": [{"from_charge": "+1", "to_charge": "0", "above_valence_edge_in_hse06_ev": 1.74, "below_conduction_edge_in_hse06_ev": 1.03}], "states_in_hse06": [{"charge": "+1", "unpaired_electrons": 1, "carriers": "on or beside the defect", "lowest_of_the_charges_tried_at_fermi_levels": "below 0.34 eV", "formation_energy_in_r2scan_ev": -2.67, "correction_included_in_hse06_ev": 0.11, "bonds_of_the_added_Mg": "O at 1.99, O at 2.03, O at 2.05, O at 2.10, O at 2.17, O at 2.30 Å", "atoms_with_most_spin": [{"atom": "O40", "spin": 0.78, "from_the_added_atom_angstrom": 2.0, "bonds": "Ga at 1.90, Mg at 2.03, In at 2.22 Å"}, {"atom": "O35", "spin": 0.1, "from_the_added_atom_angstrom": 2.3, "bonds": "Ga at 1.85, In at 2.14, In at 2.27, Mg at 2.30 Å"}], "other_minima": [{"uncorrected_energy_over_this_in_hse06_ev": -0.26, "unpaired_electrons": 1, "carriers": "some trapped elsewhere in the film"}, {"uncorrected_energy_over_this_in_hse06_ev": 0.22, "unpaired_electrons": 1}], "unpaired_electrons_tried_in_either_method": [1], "starts": {"HSE06": 3, "r²SCAN": 14}, "largest_force_ev_per_angstrom": 0.054, "relaxed_positions_of_atoms_that_moved_over_0.15_angstrom": {"Ga9": [3.59, 6.91, 9.45], "O35": [5.53, 9.14, 1.18], "O88": [2.01, 5.56, 8.4]}}, {"charge": "0", "unpaired_electrons": 0, "lowest_of_the_charges_tried_at_fermi_levels": "above 0.34 eV", "formation_energy_in_r2scan_ev": -2.78, "bonds_of_the_added_Mg": "O at 1.94, O at 2.01, O at 2.07, O at 2.10, O at 2.19, O at 2.45 Å", "unpaired_electrons_tried_in_either_method": [0], "starts": {"HSE06": 2, "r²SCAN": 7}, "largest_force_ev_per_angstrom": 0.015, "relaxed_positions_of_atoms_that_moved_over_0.15_angstrom": {"O78": [1.39, 11.09, 3.44]}}, {"charge": "−1", "unpaired_electrons": 1, "carriers": "some spread over the cell", "bonds_of_the_added_Mg": "O at 1.94, O at 2.02, O at 2.07, O at 2.11, O at 2.19, O at 2.42 Å", "atoms_with_most_spin": [{"atom": "In23", "spin": 0.03, "from_the_added_atom_angstrom": 5.8, "bonds": "O at 2.11, O at 2.12, O at 2.13, O at 2.20, O at 2.25 Å"}], "unpaired_electrons_tried_in_either_method": [1], "starts": {"HSE06": 2, "r²SCAN": 10}, "largest_force_ev_per_angstrom": 0.007}]}